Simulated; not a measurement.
{"formula": "Fe4Rh4Pd5", "space_group": "I4/m", "property": "magnetic ground state among collinear orders", "method": {"name": "r²SCAN", "program": "dft", "known_error": "On metals of V to Ni other than oxides and halides in our tests, it told rightly whether a magnet has a net moment or is an antiferromagnet in 82 of 96, made strong magnets' net moments 14% too large on average, and gave moments to 13 of 22 that have no magnetic order. Its competing phases and elements may have used any of our builds. Put on one zero, their energies agreed within 0.13 meV per atom in nine of ten, but about one magnetic run in fifty ended in another state."}, "notes": ["The moments are spins alone, and a site's is that within a sphere whose radius is about 0.4 of its atom's shortest bond.", "A label such as Pd1 counts that element's sites, in the structure's order.", "Moments that are too large can reverse the polarisation's sign, as they do in iron.", "r²SCAN puts the magnetic metals Cr, Fe and Co too low in energy beside many of their compounds, so one that has been made can seem unstable, most of all where that element is among its competing phases.", "In our tests r²SCAN made most magnetic metals' net moments too large, a few by over half. A weak moment can be several times too large, and even a large one may not be real."], "caution": "Some of these results are doubtful; see the notes after them.", "values": {"magnetic_order": "ferromagnetic", "kind_of_order_is_decided_in_this_method": true, "net_moment_μB_per_formula_unit": 18.92, "magnetisation_T": 1.21, "site_moments_μB": {"Fe": 3.42, "Rh": 0.95, "Pd1": 0.4, "Pd2": 0.4}, "spin_polarisation_at_fermi_level_percent": -49, "list_of_orders": [{"order": "parallel spins", "energy_meV_per_magnetic_atom": 0}, {"order": "spins opposed in none of the Fe–Fe pairs at 2.90 Å, half at 3.72 Å and none at 3.92 Å", "energy_meV_per_magnetic_atom": 28}, {"order": "spins opposed in half of the Fe–Fe pairs at 2.90 Å, none at 3.72 Å and none at 3.92 Å", "energy_meV_per_magnetic_atom": 36}, {"order": "spins opposed in all of the Fe–Fe pairs at 2.90 Å, half at 3.72 Å and none at 3.92 Å", "energy_meV_per_magnetic_atom": 80}]}, "structure": {"cell": {"a": 9.631, "c": 3.924}, "sites": [["Fe", "8h", 0.1403, 0.2346, 0], ["Rh", "8h", 0.0884, 0.6146, 0], ["Pd", "2a", 0, 0, 0], ["Pd", "8h", 0.309, 0.4426, 0]], "relaxed_in": "r²SCAN", "starting_structure": "a calculated one from the Alexandria database"}, "ground_state": {"method": "r²SCAN", "program": "dft", "energy_above_hull_meV_per_atom": 75}, "notes_on_the_results": {"notes": ["By their coarse meshes of k-points, the list's energies can be several meV off.", "The polarisation is averaged over about 0.1 eV, and is negative since it favours the minority spin.", "This is the lowest state found from 12 collinear starts. The list's distances and energies, per Fe, are from rougher runs with fewer k-points, on the structure relaxed from parallel spins. With the two compared states relaxed and with the full k-points, the best other state lies 24 meV per Fe higher. The list leaves out further states, from +84 up.", "The ground state leaves out spin–orbit coupling, which is strong on Rh, and can change or remove the moments, and with them the order and any gap."]}}